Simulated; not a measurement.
{"formula": "Rb2SnI2Br4", "space_group": "I4/m", "property": "band gap", "method": {"name": "HSE06, without phonons or spin–orbit coupling, but for the values that name the coupling", "program": "our DFT code", "known_error": "In our tests on 31 oxides and halides of Zn, Cd, Ga, In, Ge, Sn or Sb, HSE06's gap was nearly always narrower than the measured one, by 0.55 eV on average."}, "notes": ["The change that spin–orbit coupling makes to the gap is from HSE06 made self-consistent with it."], "values": {"band_gap_eV": 1.89, "gap_type": "direct", "valence_top_at": "Γ", "conduction_bottom_at": "Γ", "least_direct_gap_eV": 1.89, "band_gap_with_spin_orbit_eV": 1.7, "least_direct_gap_with_spin_orbit_eV": 1.7}, "structure": {"cell": {"a": 7.578, "c": 11.332}, "sites": [["Rb", "4d", 0, 0.5, 0.25], ["Sn", "2a", 0, 0, 0], ["I", "4e", 0, 0, 0.2514], ["Br", "8h", 0.1983, 0.2853, 0]], "relaxed_in": "r²SCAN+rVV10", "starting_structure": "a calculated one, made by putting other elements into a structure from the Materials Project or the Crystallography Open Database and relaxing it with the learned potential PET-OMat"}, "ground_state": {"method": "r²SCAN+rVV10", "program": "our DFT code", "energy_above_hull_meV_per_atom": 9, "band_gap_eV": 1.29, "band_gap_with_spin_orbit_eV": 1.13, "magnetic_order": "none"}, "repeats": [{"of": "relaxation and ground state", "report": ["VASP relaxed Rb₂SnI₂Br₄ again in r²SCAN+rVV10, from our DFT code's structure but with its own starting spins, with VASP's own PAW files and energies of the elements. Our DFT code's values are in brackets.", "It has space group I4/m, with a = 7.598 Å (7.578 Å), c = 11.326 Å (11.332 Å), and no atom shifted by more than 0.010 Å within the cell.", "Formation energy: −1.262 eV per atom (−1.263).", "Volume: 36.32 Å³ per atom (36.15).", "Gap in HSE06: 1.87 eV (1.89).", "Gap in r²SCAN+rVV10: 1.26 eV (1.29).", "For the gap, VASP ran HSE06 on a coarse k-mesh. Its gap is corrected by the change in our DFT code's from that mesh to the ground state's, which is −0.01 eV."], "run_times": {"this_calculation": ["The learned potential PET-OMat, finite-difference Hessian to precondition DFT's relaxation, 2 runs (9 atoms): 9 to 12 s each on 4 vCPUs (AMD EPYC).", "Our DFT code, HSE06 single point with band energies (9 atoms, 2×2×2 k-mesh, bands at 1 k-point): 7 s on 16 vCPUs (Intel Xeon)."]}}], "run_times": {"this_property": ["Our DFT code, HSE06 single point, 2 runs (9 atoms): 11 s (16 k-points) and 21 s (4×4×4 k-mesh) on 16 vCPUs (Intel Xeon).", "Our DFT code, HSE06+SOC single point (9 atoms, 16 k-points): 29 s on 16 vCPUs (AMD EPYC).", "Together these used 16 vCPU-minutes."]}}